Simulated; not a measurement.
{"material": "amorphous SiO₂/largely crystalline HfO₂ with an oxide layer of 50% Hg and 50% Yb", "family": "dipole layers between amorphous silica and largely crystalline hafnia", "design": {"dopant": "Yb", "codopant": "Hg", "share": 50}, "added_cations_1e14_per_cm2": {"Hg": 3.63, "Yb": 3.63}, "method": "Learned potentials made this structure. NEP89 quenched the two films, and PET-MAD relaxed them, and then, with every mass set to 25 u, melted the middle of the stack at 5000 K, held it at 3200 K for 4.5 ps, cooled it to 1400 K in 9 ps and then to 100 K, and relaxed it. r²SCAN in VASP at 420 eV (PAW, Γ point, dipole correction) then relaxed it for up to 12 steps, towards 0.12 eV/Å. Atoms tagged 0 stayed where the potentials put them, and those tagged 2 moved as one body. A threshold shift is the vacuum step of a blank, which is the same stack with a layer of HfO₂, less this stack's. The learned potential is poor for open 4f shells, so it melted Lu in place of Yb, and only the DFT relaxation tells the two apart. There Yb is trivalent, with its 4f electrons held in the core, so their levels are left out of the gap. Our DFT code has no PAW file of Eu, Gd or Yb with 4f in the core, so VASP calculated these cells. The undoped ones are our DFT code's.", "check_against_measurements": "This method missed its check: for six elements, differences between mean shifts were 0.32 V off, where 0.25 was allowed and predicting no change gives 0.44. That supports a large change's direction, and not its size. The other quantities are unchecked. No measured shift was compared for Hg. No measured shift was compared for Yb.", "limits": "There is no silicon channel, gate metal or fixed charge, and the layer was put at the interface by hand. The potentials have no explicit long-range electrostatics. PET-MAD's energies favour large dipoles more than r²SCAN's do, so it probably exaggerates differences between layers. The slab's free faces can set its gap. The melt's height is fixed by an assumed volume for each oxide, which the added thickness mostly repeats.", "note": "This is one small glass. Its step scatters from glass to glass by 0.6 to 1.2 V, depending on the layer, so only the mean of many is a prediction. A state's shares are of its weight inside VASP's PAW spheres, and another division would give other shares.", "zero_of_the_shifts": "The blank only adds HfO₂ to HfO₂, which should shift nothing, yet its vacuum step lies 0.26 ± 0.05 V from that of the stack with no layer, for an unknown cause. So the zero of these shifts is unsure by about that much, and those from the blank were mostly more negative than the measured ones.", "left_out_of_the_mean_because": "the gap was under 0.2 eV", "r2SCAN": {"vacuum_step_hafnia_less_silica_eV": -0.663, "slab_gap_eV": 0.008, "highest_filled_state_shares": {"Si": 0.0, "O": 0.75, "Hf": 0.05, "Hg": 0.19, "Yb": 0.01}, "lowest_empty_state_shares": {"Si": 0.0, "O": 0.68, "Hf": 0.05, "Hg": 0.26, "Yb": 0.01}, "threshold_shift_V": -0.709, "largest_force_left_eV_per_angstrom": 0.4, "dopants": {"Hg": {"effective_coordination_number": 2.36, "oxygen_bond_angstrom": 2.227, "share_of_its_oxygens_on_Si": 0.7, "share_of_its_oxygens_on_Hf": 0.5}, "Yb": {"effective_coordination_number": 5.35, "oxygen_bond_angstrom": 2.207, "share_of_its_oxygens_on_Si": 0.33, "share_of_its_oxygens_on_Hf": 0.83}}, "Si_O_Si_bridges": 40, "oxygens_on_one_Si": 16, "O_O_bonds": 0}, "structure_from_the_learned_potentials": {"cell_angstrom": [10.5, 10.5, 29.0], "elements": "Si Si Si O Si O Si O O O O Si Si Si Si O O Si O Si Si O O Si O Si O O Si O O Si O Si O Si Si O Si Si Si O O O O O O O O Si O O O O Si O O O O O O O O O O O O O O O O O O Hf Hf O O O O O O O O O Hf O O O O O O O O Hf O O O Hf O Hf O O Hf O Hf Hf Hf O O O Hf O O Hf Hf O O Hf O O Hf Hf O O O Hf Hf O O Hf Hf O Hf O O O O Hf Hf O O Hf O O O Hg Yb Yb Yb Hg O Yb Hg O O O O Hg O O O O", "tags": "101111000111011101011101101001101000010001110000010101001001000001010111211112112111222122212111221211221122222222112222112121111211212112121221111111111111111111", "positions_angstrom": [[4.406, 6.581, 10.696], [4.583, 10.281, 6.19], [6.535, 7.157, 14.083], [9.938, 10.268, 12.085], [8.784, 4.942, 18.97], [8.664, 3.931, 10.006], [7.96, 3.932, 8.576], [3.571, 0.845, 5.433], [2.392, 4.998, 7.695], [1.736, 1.565, 12.46], [5.718, 6.837, 9.724], [8.355, 6.611, 11.912], [2.43, 1.911, 5.95], [3.088, 1.162, 11.638], [5.431, 2.248, 10.5], [2.948, 0.818, 10.004], [4.439, 0.126, 7.793], [1.634, 1.451, 14.137], [9.932, 1.533, 7.449], [8.102, 3.646, 11.462], [8.782, 0.81, 11.578], [4.34, 7.889, 11.666], [4.771, 2.489, 8.971], [0.019, 8.744, 11.927], [4.53, 5.151, 11.376], [3.667, 1.329, 8.595], [3.087, 6.571, 9.773], [2.744, 3.464, 5.521], [8.448, 7.494, 6.747], [7.119, 5.735, 14.579], [3.762, 10.481, 12.487], [3.612, 7.319, 6.478], [2.951, 2.291, 14.622], [7.721, 10.218, 6.009], [0.664, 5.128, 5.829], [2.115, 6.365, 8.526], [6.062, 6.389, 8.216], [8.934, 2.403, 12.109], [2.249, 4.91, 6.07], [8.604, 1.15, 8.303], [9.87, 1.815, 5.845], [4.195, 2.373, 11.578], [0.011, 8.514, 10.317], [8.65, 6.71, 10.307], [9.361, 3.34, 5.508], [0.924, 1.578, 5.38], [7.606, 2.42, 8.118], [9.434, 7.773, 8.025], [8.337, 8.736, 5.707], [9.931, 7.286, 9.457], [4.711, 6.505, 7.356], [6.55, 3.244, 11.15], [7.852, 10.403, 7.622], [6.082, 0.778, 10.323], [9.651, 4.77, 6.251], [9.295, 4.494, 7.824], [0.631, 6.255, 9.163], [6.132, 10.405, 5.664], [3.072, 6.178, 5.421], [8.368, 5.016, 12.288], [4.128, 8.732, 5.891], [7.008, 7.414, 7.441], [8.808, 6.131, 5.917], [6.715, 4.896, 8.206], [2.352, 7.602, 7.487], [9.498, 7.579, 12.59], [8.712, 0.802, 5.266], [1.402, 8.463, 12.614], [2.51, 1.845, 7.577], [8.846, 0.853, 9.919], [2.216, 9.313, 18.681], [0.303, 2.03, 14.8], [8.653, 1.626, 23.661], [3.085, 6.644, 19.673], [6.962, 9.775, 16.827], [4.928, 7.275, 14.302], [5.909, 2.767, 14.434], [8.623, 3.377, 21.706], [4.516, 4.57, 15.312], [0.291, 8.178, 16.612], [0.968, 8.612, 23.734], [2.974, 8.222, 15.634], [7.541, 0.442, 12.579], [2.312, 1.337, 19.64], [4.778, 5.115, 22.191], [8.657, 8.619, 23.67], [8.62, 10.366, 21.714], [5.928, 5.936, 17.007], [5.897, 3.368, 21.894], [3.407, 1.619, 23.673], [8.626, 6.877, 21.705], [5.118, 1.539, 20.006], [0.653, 6.871, 21.905], [1.356, 3.027, 19.818], [5.49, 2.902, 17.226], [2.394, 4.683, 19.238], [3.409, 8.61, 23.661], [7.367, 6.868, 23.287], [0.658, 3.186, 17.893], [10.033, 5.123, 22.192], [7.778, 8.26, 17.791], [7.775, 6.167, 19.285], [7.362, 3.372, 23.287], [3.374, 6.848, 21.713], [5.965, 7.105, 18.699], [0.717, 10.486, 19.509], [10.033, 8.618, 22.204], [3.368, 10.372, 21.716], [3.368, 3.359, 21.707], [3.407, 5.106, 23.667], [10.034, 1.62, 22.199], [0.966, 1.621, 23.729], [0.964, 5.12, 23.725], [7.365, 10.37, 23.295], [6.546, 4.292, 15.811], [1.226, 6.834, 18.78], [0.645, 3.37, 21.908], [2.118, 10.366, 23.304], [6.218, 8.616, 23.718], [0.646, 10.368, 21.921], [6.482, 2.327, 18.852], [7.38, 1.372, 14.392], [6.212, 5.119, 23.716], [0.306, 0.245, 17.561], [8.654, 5.127, 23.658], [1.089, 5.18, 17.663], [4.436, 1.831, 15.81], [7.235, 8.402, 14.888], [2.191, 5.54, 16.127], [2.117, 6.862, 23.298], [3.957, 6.454, 16.071], [10.16, 8.877, 20.063], [4.776, 1.62, 22.197], [5.384, 9.145, 17.798], [6.214, 1.625, 23.72], [3.446, 0.558, 16.981], [10.054, 4.826, 19.993], [4.785, 8.614, 22.194], [1.908, 9.603, 16.648], [5.892, 10.369, 21.91], [4.633, 8.353, 20.084], [2.117, 3.366, 23.296], [5.899, 6.864, 21.896], [4.888, 5.649, 19.91], [6.962, 7.228, 12.478], [9.284, 8.249, 15.293], [9.782, 1.921, 16.616], [9.658, 7.604, 18.503], [3.191, 8.774, 13.543], [1.307, 5.03, 13.158], [8.485, 0.3, 15.669], [4.061, 10.283, 19.178], [4.298, 4.542, 13.269], [5.828, 0.4, 15.343], [8.111, 2.963, 15.624], [8.01, 3.584, 18.615], [1.859, 10.407, 14.681], [5.409, 9.514, 10.974], [9.55, 5.504, 17.578], [10.27, 1.698, 20.094], [7.328, 0.791, 18.098], [3.92, 7.032, 17.946]]}, "structure_after_r2SCAN": {"cell_angstrom": [10.5, 10.5, 29.0], "elements": "Si Si Si O Si O Si O O O O Si Si Si Si O O Si O Si Si O O Si O Si O O Si O O Si O Si O Si Si O Si Si Si O O O O O O O O Si O O O O Si O O O O O O O O O O O O O O O O O O Hf Hf O O O O O O O O O Hf O O O O O O O O Hf O O O Hf O Hf O O Hf O Hf Hf Hf O O O Hf O O Hf Hf O O Hf O O Hf Hf O O O Hf Hf O O Hf Hf O Hf O O O O Hf Hf O O Hf O O O Hg Yb Yb Yb Hg O Yb Hg O O O O Hg O O O O", "tags": "101111000111011101011101101001101000010001110000010101001001000001010111211112112111222122212111221211221122222222112222112121111211212112121221111111111111111111", "positions_angstrom": [[4.395, 6.589, 10.669], [4.583, 10.281, 6.19], [6.547, 7.094, 13.987], [9.984, 10.221, 12.08], [8.791, 4.896, 18.774], [8.684, 3.849, 10.007], [7.96, 3.932, 8.576], [3.571, 0.845, 5.433], [2.392, 4.998, 7.695], [1.693, 1.557, 12.38], [5.718, 6.847, 9.72], [8.392, 6.55, 11.873], [2.43, 1.911, 5.95], [3.075, 1.156, 11.599], [5.434, 2.26, 10.485], [2.943, 0.801, 9.984], [4.439, 0.126, 7.793], [1.618, 1.426, 14.049], [9.932, 1.533, 7.449], [8.104, 3.596, 11.46], [8.796, 0.716, 11.542], [4.358, 7.895, 11.648], [4.771, 2.489, 8.971], [0.056, 8.698, 11.892], [4.477, 5.128, 11.295], [3.667, 1.329, 8.595], [3.062, 6.631, 9.776], [2.744, 3.464, 5.521], [8.448, 7.494, 6.747], [7.123, 5.666, 14.455], [3.744, 10.487, 12.464], [3.612, 7.319, 6.478], [2.94, 2.278, 14.497], [7.721, 10.218, 6.009], [0.664, 5.128, 5.829], [2.115, 6.365, 8.526], [6.062, 6.389, 8.216], [8.847, 2.308, 12.159], [2.249, 4.91, 6.07], [8.604, 1.15, 8.303], [9.87, 1.815, 5.845], [4.184, 2.368, 11.557], [0.014, 8.49, 10.289], [8.676, 6.648, 10.276], [9.361, 3.34, 5.508], [0.924, 1.578, 5.38], [7.606, 2.42, 8.118], [9.434, 7.773, 8.025], [8.337, 8.736, 5.707], [9.943, 7.253, 9.433], [4.711, 6.505, 7.356], [6.537, 3.267, 11.155], [7.852, 10.403, 7.622], [6.126, 0.813, 10.309], [9.651, 4.77, 6.251], [9.295, 4.494, 7.824], [0.634, 6.221, 9.155], [6.132, 10.405, 5.664], [3.072, 6.178, 5.421], [8.433, 4.962, 12.27], [4.128, 8.732, 5.891], [7.008, 7.414, 7.441], [8.808, 6.131, 5.917], [6.715, 4.896, 8.206], [2.352, 7.602, 7.487], [9.538, 7.519, 12.555], [8.712, 0.802, 5.266], [1.436, 8.374, 12.565], [2.51, 1.845, 7.577], [8.893, 0.824, 9.904], [2.25, 9.208, 18.504], [0.332, 2.108, 14.744], [8.671, 1.525, 23.448], [3.085, 6.64, 19.473], [6.997, 9.722, 16.593], [4.938, 7.197, 14.205], [5.9, 2.731, 14.268], [8.641, 3.276, 21.494], [4.492, 4.503, 15.216], [0.304, 8.124, 16.464], [0.986, 8.511, 23.521], [2.948, 8.131, 15.49], [7.543, 0.263, 12.478], [2.357, 1.248, 19.432], [4.795, 5.013, 21.978], [8.674, 8.518, 23.457], [8.638, 10.264, 21.502], [5.964, 5.88, 16.829], [5.915, 3.267, 21.681], [3.425, 1.518, 23.46], [8.644, 6.775, 21.492], [5.17, 1.442, 19.804], [0.671, 6.77, 21.692], [1.436, 2.931, 19.647], [5.497, 2.823, 17.051], [2.442, 4.636, 19.068], [3.426, 8.508, 23.448], [7.385, 6.766, 23.074], [0.697, 3.129, 17.735], [10.051, 5.022, 21.979], [7.77, 8.206, 17.618], [7.797, 6.136, 19.088], [7.379, 3.271, 23.074], [3.392, 6.747, 21.5], [6.043, 7.119, 18.437], [0.757, 10.394, 19.329], [10.051, 8.516, 21.991], [3.385, 10.27, 21.503], [3.386, 3.258, 21.494], [3.424, 5.004, 23.454], [10.052, 1.519, 21.986], [0.984, 1.519, 23.516], [0.982, 5.019, 23.512], [7.382, 10.268, 23.082], [6.548, 4.215, 15.655], [1.237, 6.761, 18.614], [0.663, 3.269, 21.695], [2.136, 10.265, 23.091], [6.236, 8.514, 23.506], [0.664, 10.266, 21.708], [6.506, 2.253, 18.65], [7.393, 1.35, 14.202], [6.23, 5.018, 23.503], [0.334, 0.182, 17.397], [8.672, 5.026, 23.445], [1.106, 5.111, 17.526], [4.458, 1.77, 15.65], [7.224, 8.345, 14.786], [2.144, 5.466, 15.917], [2.134, 6.761, 23.085], [3.957, 6.379, 15.895], [10.196, 8.785, 19.875], [4.794, 1.518, 21.984], [5.41, 9.061, 17.551], [6.232, 1.524, 23.507], [3.476, 0.482, 16.794], [10.046, 4.767, 19.808], [4.802, 8.512, 21.981], [1.898, 9.521, 16.485], [5.91, 10.268, 21.697], [4.669, 8.248, 19.874], [2.135, 3.265, 23.083], [5.917, 6.763, 21.683], [4.917, 5.562, 19.79], [6.993, 7.185, 12.394], [9.36, 8.255, 15.036], [9.685, 1.85, 16.566], [9.658, 7.555, 18.306], [3.233, 8.725, 13.438], [1.078, 4.513, 13.843], [8.52, 0.258, 15.447], [4.1, 10.208, 18.946], [4.2, 4.442, 13.164], [5.856, 0.372, 15.182], [8.118, 2.915, 15.433], [7.991, 3.564, 18.368], [1.783, 10.384, 14.578], [5.461, 9.525, 10.958], [9.595, 5.451, 17.402], [10.336, 1.612, 19.9], [7.38, 0.766, 17.842], [3.965, 6.901, 17.77]]}, "run_times": ["melt and quench of 2 cells with the learned potential PET-MAD, 64 runs (162 atoms): 2,066 to 5,110 s each on 4 vCPUs (AMD EPYC, Intel Xeon).", "r²SCAN relaxation in VASP, 114 runs (162 atoms): 1,235 to 19,064 s each on 16 vCPUs (AMD EPYC, Intel Xeon).", "HSE06 single point in VASP, 3 runs (162 atoms): 1,603 to 1,974 s each on 16 vCPUs (AMD EPYC)."]}